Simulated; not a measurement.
{"formula": "Fe7Sn8", "space_group": "P2/m", "property": "surface energy and work function", "of": {"face": "(1 0 0)", "terminations": ["Sn, with Fe at 0.34 Å beneath it as cut", "Fe, with Sn at 0.67 Å beneath it as cut"]}, "method": {"name": "r²SCAN on a slab", "program": "dft", "known_error": "In our r²SCAN tests on four faces of Fe and Ni, work functions were 0.25 to 1.0 eV too low, and Fe's mean surface energy matched measurement; other magnets' are untested."}, "notes": ["The slab was started in the crystal's magnetic order, and no other was tried at the face.", "The surface stress is rough: in our test on one face of a metal, it went from 0.8 to 1.9 N/m with the mesh and the thickness.", "The moments are sizes, for each element's outermost atoms, however deep those lie. Each is within a sphere whose radius is about 0.4 of its atom's shortest bond, so a change in that bond at the face changes the value by that alone.", "The slab's two sides differ, so its energy and stress are their means, and any pair of numbers is in the order of the terminations.", "The slab is bare and stoichiometric. A learned potential (PET-OMat) chose its cut and starting positions, from which r²SCAN relaxed it, with its middle held. A reconstruction may have been missed, and no other thickness was tried.", "The values leave out spin–orbit coupling.", "The remaining notes are on the crystal's structure and ground state.", "r²SCAN puts the magnetic metals Cr, Fe and Co too low in energy beside many of their compounds, so one that has been made can seem unstable, most of all where that element is among its competing phases. r²SCAN puts grey tin, the reference for Sn, about 0.1 eV per atom too far below white tin, the metal (against the real difference in Mehl et al., arXiv:2010.07168). So a metal's formation energy can be about 0.1 eV too high for each Sn atom, as our fit to measured intermetallics also finds, with a wide scatter. That changes its energy above the hull only where elemental Sn is a competing phase.", "r²SCAN can give a metal moments that are too large, or that the real one lacks, and can choose the wrong order."], "values": {"mean_surface_energy_J_per_m2": 0.94, "work_function_eV": [4.4, 4.16], "mean_tensile_surface_stress_averaged_over_directions_N_per_m": 1.0, "outer_atoms_move_out_from_slab_middle_A": [{"Sn": 0.08}, {"Fe": -0.22}], "moment_within_spheres_of_topmost_atoms_μB": [{"Fe": 2.85}, {"Fe": 2.91}], "their_moment_within_spheres_in_the_crystal_μB": [{"Fe": 2.69}, {"Fe": 2.53}]}, "structure": {"cell": {"a": 5.315, "b": 4.329, "c": 12.117, "beta": 97.47}, "sites": [["Fe", "1a", 0, 0, 0], ["Fe", "1d", 0.5, 0, 0], ["Fe", "1f", 0, 0.5, 0.5], ["Fe", "2m", 0.3074, 0, 0.2063], ["Fe", "2n", 0.1317, 0.5, 0.2935], ["Sn", "2m", 0.187, 0, 0.8085], ["Sn", "2m", 0.2417, 0, 0.4345], ["Sn", "2n", 0.2699, 0.5, 0.0724], ["Sn", "2n", 0.3722, 0.5, 0.6668]], "relaxed_in": "r²SCAN", "starting_structure": "a guess, made by putting other elements into another crystal's structure, and relaxing or resizing it with learned potentials", "slab": {"atoms": 30, "thickness_A": 10.5, "surface_cell": {"a": 4.33, "b": 12.12, "gamma": 90.0}}}, "ground_state": {"method": "r²SCAN", "program": "dft", "energy_above_hull_meV_per_atom": 129, "magnetic_order": "ferromagnetic"}, "notes_on_the_results": {"notes": ["The cut breaks 21.0 Fe–Sn (2.62 to 3.04 Å), 15.3 Sn–Sn (2.99 to 3.47 Å) and 3.8 Fe–Fe (2.66 to 2.82 Å) bonds per nm², for the two new faces together.", "Another cut of this face gives 0.89 J/m²."]}, "run_times": {"this_property": ["The learned potential PET-OMat, first guess at the structure, which DFT may not use (15 atoms): 8 s on 4 vCPUs (Intel Xeon).", "The learned potential PET-OMat, screening and relaxations of candidate slabs, 3 runs (at most 96 atoms): from 46 s (1 face) to 3.6 min (15 faces) on 16 vCPUs, summing to 6.0 min.", "r²SCAN relaxation in a fixed cell, 5 runs (spin-polarised, cell with vacuum): from 40 s (15 atoms, 63 k-points, 5 steps) to 10 min (90 atoms, 15 k-points, 8 steps) on 16 vCPUs (AMD EPYC), summing to 17 min.", "r²SCAN single point, 10 runs (spin-polarised): from 1.7 min (30 atoms, 77 k-points, cell with vacuum) to 12 min (90 atoms, 35 k-points, cell with vacuum) on 16 vCPUs, summing to 40 min.", "Together these used 17 vCPU-hours.", "These runs were for 5 cuts of its faces together."]}}